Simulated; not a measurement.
{"formula": "NaPTeO5", "space_group": "P-1", "property": "elastic stiffness", "method": {"name": "r²SCAN, from the stresses under strains of about 1% with the atoms relaxed, at 0 K", "program": "dft", "known_error": "In our tests of r²SCAN on semiconductors and insulators without moments, the bulk modulus was typically 6% from the measured one (167 crystals), and the shear modulus 4%, mostly too high (57)."}, "notes": ["The constants are the independent ones, in Voigt's notation, with x along a and y in the plane of a and b.", "The first three moduli are a polycrystal's, as Hill's means of Reuss's and Voigt's bounds, and they give the sound speeds and the Debye temperature. The hydrostatic bulk modulus is a single crystal's, in the limit of zero pressure. The minimum conductivity is Cahill's estimate of what vibrations alone would carry in the same solid fully disordered, at high temperature, and isn't the crystal's.", "An elastically stable crystal can still have unstable vibrations.", "The values leave out spin–orbit coupling.", "The remaining notes are on the crystal's structure and ground state.", "The gap in r²SCAN is typically 20 to 30% too narrow, by our tests."], "caution": "Some of these results are doubtful; see the notes after them.", "structure": {"cell": {"a": 5.637, "b": 6.529, "c": 6.834, "alpha": 103.14, "beta": 106.66, "gamma": 109.38}, "sites": [["Na", "2i", 0.1738, 0.3567, 0.1219], ["P", "2i", 0.1777, 0.3633, 0.6748], ["Te", "2i", 0.3804, 0.9443, 0.7448], ["O", "2i", 0.0396, 0.6419, 0.2397], ["O", "2i", 0.0508, 0.2121, 0.4253], ["O", "2i", 0.2612, 0.9326, 0.9795], ["O", "2i", 0.3739, 0.6099, 0.7012], ["O", "2i", 0.3769, 0.2755, 0.8015]], "relaxed_in": "r²SCAN", "starting_structure": "a calculated one from the Open Quantum Materials Database"}, "values": {"bulk_modulus_GPa": 39.7, "shear_modulus_GPa": 26.0, "young_modulus_GPa": 64.1, "poisson_ratio": 0.23, "elastically_stable": true, "elastic_constants_GPa": {"C11": 53.1, "C12": 21.0, "C13": 28.4, "C22": 162, "C23": 17.3, "C33": 100, "C44": 35.7, "C55": 23.5, "C66": 31.4, "C14": -4.7, "C15": 17.5, "C16": -2.2, "C24": 11.1, "C25": 6.0, "C26": -43.5, "C34": 15.0, "C35": 23.3, "C36": 11.3, "C45": 3.9, "C46": 7.8, "C56": -2.1}, "density_g_per_cm3": 4.09, "hydrostatic_bulk_modulus_GPa": 29.5, "bulk_modulus_bounds_GPa": [29.5, 49.8], "shear_modulus_bounds_GPa": [17.4, 34.7], "universal_anisotropy_index": 5.7, "bulk_over_shear_modulus": 1.52, "young_moduli_along_x_y_z_GPa": [32.7, 71.5, 60.9], "linear_compressibilities_along_x_y_z_per_TPa": [20.9, 3.99, 9.05], "longitudinal_sound_speed_km_per_s": 4.26, "transverse_sound_speed_km_per_s": 2.52, "mean_sound_speed_km_per_s": 2.79, "debye_temperature_K": 351, "minimum_lattice_thermal_conductivity_W_per_m_K": 0.92}, "ground_state": {"method": "r²SCAN", "program": "dft", "energy_above_hull_meV_per_atom": 0, "magnetic_order": "none"}, "notes_on_the_results": {"notes": ["The crystal is so anisotropic that its polycrystal's moduli are only a rough guide."]}, "run_times": {"this_property": ["r²SCAN relaxation in a fixed cell for the elastic constants, 13 runs (16 atoms, 80 k-points): from 17 s (5 steps) to 31 s (9 steps) on 16 vCPUs, summing to 4.8 min."]}}